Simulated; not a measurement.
{"formula": "Ni3Ge", "space_group": "Pm-3m", "property": "surface energy and work function", "of": {"face": "(1 1 0)", "termination": "half a plane of NiGe, with 2 Ni at 1.25 Å beneath it as cut"}, "method": {"name": "r²SCAN on a slab", "program": "dft", "known_error": "In our r²SCAN tests, work functions were 0.2 eV too low on average and up to 0.7 (37 faces of 16 crystals), and five elements' mean surface energies within 21% of measurement; compounds' are untested."}, "notes": ["The slab was started in the crystal's magnetic order, and no other was tried at the face.", "The surface stress is rough: in our test on one face of a metal, it went from 0.8 to 1.9 N/m with the mesh and the thickness.", "The cut leaves half of one plane on each side, and a face that ends in a whole plane can have very different values.", "The cut breaks 34.0 Ni–Ge (2.50 Å) and 34.0 Ni–Ni (2.50 Å) bonds per nm², for the two new faces together.", "The slab is bare and stoichiometric. A learned potential (PET-OMat) chose its cut and starting positions, from which r²SCAN relaxed it. A reconstruction may have been missed, and no other thickness was tried."], "caution": "The crystal's structure or ground state is in some doubt; see the notes after the results.", "structure": {"cell": {"a": 3.533}, "sites": [["Ni", "3c", 0, 0.5, 0.5], ["Ge", "1a", 0, 0, 0]], "relaxed_in": "r²SCAN", "starting_structure": "a calculated one from the Materials Project", "slab": {"atoms": 40, "thickness_A": 12.5, "surface_cell": {"a": 5.0, "b": 7.07, "gamma": 90.0}}}, "values": {"surface_energy_J_per_m2": 2.15, "work_function_eV": 4.69, "tensile_surface_stress_averaged_over_directions_N_per_m": 2.0, "outer_atoms_move_out_from_slab_middle_A": {"Ni": -0.1, "Ge": -0.12}}, "ground_state": {"method": "r²SCAN", "program": "dft", "energy_above_hull_meV_per_atom": 0, "magnetic_order": "none"}, "notes_on_the_results": {"notes": ["Another cut of this face gives 2.2 J/m², as the mean of its two sides.", "Another cut of this face gives 2.18 J/m².", "The remaining notes are on the crystal's structure and ground state.", "Learned potentials relaxed some other structures of this formula and put them higher, and DFT didn't calculate them, so one may still be lower."]}, "run_times": {"this_property": ["The learned potential PET-OMat, first guess at the structure, which DFT may not use (4 atoms): 7 s on 4 vCPUs (AMD EPYC).", "The learned potential PET-OMat, screening and relaxations of candidate slabs, 3 runs (at most 96 atoms): from 22 s (1 face) to 1.7 min (8 faces) on 16 vCPUs, summing to 2.8 min.", "r²SCAN relaxation in a fixed cell, 5 runs (spin-polarised, cell with vacuum): from 93 s (12 atoms, 121 k-points, 4 steps) to 14 min (40 atoms, 48 k-points, 4 steps) on 16 vCPUs (AMD EPYC), summing to 31 min.", "r²SCAN single point, 5 runs (spin-polarised): from 78 s (12 atoms, 256 k-points, cell with vacuum) to 13 min (40 atoms, 88 k-points, cell with vacuum) on 16 vCPUs, summing to 28 min.", "r²SCAN single point, 6 runs (4 atoms, spin-polarised): from 5.2 min (4,864 k-points) to 17 min (4,576 k-points) on 4 vCPUs (Intel Xeon), summing to 55 min.", "r²SCAN single point, 2 runs (spin-polarised): 37 s (40 atoms, 88 k-points, cell with vacuum) and 1.8 min (8 atoms, 2,288 k-points) on one H100 GPU.", "Together these used 20 vCPU-hours and 2.4 min of an H100.", "These runs were for 5 cuts of its faces together."]}}